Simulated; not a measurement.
{"formula": "Gd6PuO12", "space_group": "R-3", "property": "magnetic ground state among collinear orders", "method": {"name": "r²SCAN", "program": "dft", "known_error": "On compounds of Ce, Yb and the actinides in our tests, it told rightly whether a magnet has a net moment or is an antiferromagnet in 29 of 41, and gave moments to 30 of 43 that have no magnetic order."}, "notes": ["The moments are spins alone, and a site's is that within a sphere whose radius is about 0.4 of its atom's shortest bond.", "A label such as O2 counts that element's sites, in the structure's order.", "The values with spin–orbit coupling rest on a further run, with no atom moved and the spins started along c. All the others leave it out. A small change in an actinide's spin doesn't show that the coupling matters little.", "A partly filled 5f shell has several states in r²SCAN, and a calculation can end in one that is up to 0.1 eV per atom above the lowest, with another gap and another ranking of the magnetic orders.", "The moments on plutonium are the spins alone, without the orbital moment, which opposes the spin and is usually as large or larger. The real moments on plutonium, and their order, may be quite different, or they may vanish.", "r²SCAN puts the filled 5f levels of plutonium too high and the empty ones too low, so the real gap may be much wider than r²SCAN's, as it was by 1.5 to 2 eV in our tests of three dioxides."], "caution": "Some of these results are doubtful; see the notes after them.", "values": {"magnetic_order": "antiferromagnetic", "kind_of_order_is_decided_in_this_method": null, "net_moment_μB_per_formula_unit": 0.0, "site_moments_μB": {"Gd": [6.84, -6.84], "Pu": [2.09, -2.09], "O2": [0.1, -0.1, 0.06, -0.06]}, "with_spin_orbit": {"sizes_of_spin_moments_μB": {"Gd": 6.8, "Pu": 1.9}}, "without_it_on_the_same_k_points": {"sizes_of_spin_moments_μB": {"Gd": 6.84, "Pu": 2.09}}, "list_of_orders_from_another_structure_or_filling": [{"order": "the ground state's order (spins opposed in 1/3 of the Pu–Pu pairs at 6.61 Å, all of the Gd–Gd pairs at 3.61 Å, 2/3 at 3.65 Å and 1/3 at 3.68 Å)", "energy_meV_per_magnetic_atom": -38}, {"order": "spins opposed in none of the Pu–Pu pairs at 6.61 Å, 2/3 of the Gd–Gd pairs at 3.61 Å, 2/3 at 3.65 Å and 1/3 at 3.68 Å", "energy_meV_per_magnetic_atom": -37}, {"order": "spins opposed in none of the Pu–Pu pairs at 6.61 Å, 2/3 of the Gd–Gd pairs at 3.61 Å, none at 3.65 Å and 2/3 at 3.68 Å", "energy_meV_per_magnetic_atom": -36}, {"order": "spins opposed in all of the Pu–Pu pairs at 6.61 Å, all of the Gd–Gd pairs at 3.61 Å, none at 3.65 Å and all at 3.68 Å", "energy_meV_per_magnetic_atom": 0.0}, {"order": "parallel spins", "energy_meV_per_magnetic_atom": 0}, {"order": "Gd opposed to Pu", "energy_meV_per_magnetic_atom": 5.4}]}, "structure": {"cell": {"a": 10.035, "c": 9.528}, "sites": [["Gd", "18f", 0.041, 0.2533, 0.6429], ["Pu", "3a", 0, 0, 0], ["O", "18f", 0.0327, 0.2227, 0.4], ["O", "18f", 0.04, 0.1945, 0.8891]], "relaxed_in": "r²SCAN", "starting_structure": "a guess, made by putting other elements into another crystal's structure, and relaxing or resizing it with learned potentials"}, "ground_state": {"method": "r²SCAN", "program": "dft", "energy_above_hull_meV_per_atom": 0}, "notes_on_the_results": {"notes": ["A run with spin–orbit coupling can settle in several states, so it was started both afresh and from the saved density of a run without the coupling. The start from the density gives the values with the coupling, since it ended 77 meV per Pu atom below the fresh start, which had a gap of 1.11 eV. A further start, from very small moments on Pu, ended no lower. These starts can't rule out a still lower state. Each run that read the density was on the DFT code, and its time includes a repeat of the run that saved it.", "By their coarse meshes of k-points, the list's energies can be several meV off.", "Pu spins are opposed in 1/3 of the Pu–Pu pairs at 6.61 Å and in 2/3 at 8.60 Å. Gd spins are opposed in all of the Gd–Gd pairs at 3.60 Å and in 2/3 at 3.65 Å.", "This is the lowest state found from 21 collinear starts. The list's distances and energies, per Gd or Pu atom, are from rougher runs with fewer k-points, on the structure to which parallel spins first relaxed. With the two compared states relaxed and with the full k-points, this state lies 2.9 meV per Gd or Pu atom below parallel spins. The list leaves out further states, from −36 up. In the list, the states at 0.0, 0 and +5.4 are metals.", "Parallel spins gain 36 meV per Gd or Pu atom by a distortion that changes the crystal's symmetry, to which an opposed order led, and the comparison allows for that. Much of that gain may come from another filling of the f orbitals, and not from the atoms' moves.", "In its magnetic order, a distortion strains the crystal by up to 0.4% and shifts atoms by up to 0.02 Å, which is averaged out in the structure that is given. Before that averaging, 1/3 of Gd has 7 O (6 at 2.25 to 2.42 and 1 at 2.73 Å), 1/3 has 7 O at 2.25 to 2.67 Å and 1/3 has 7 O at 2.25 to 2.72 Å; Pu has 6 O (2 at 2.05, 2 at 2.08 and 2 at 2.09 Å).", "The list is from before parallel spins gained 36 meV per Gd or Pu atom, so its differences hold much of that gain, and aren't couplings of the spins."]}}